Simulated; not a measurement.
{"material": "amorphous Pb₄₉Bi₂₈Ga₂₃ oxide", "family": "optical oxide films and glasses", "design": {"base": "Pb", "second": "Ga", "second_percent": 23, "third": "Bi", "third_percent": 28, "fourth": null, "fourth_percent": 0}, "nominal_atomic_percent": {"Bi": 12.42, "Ga": 10.2, "O": 55.65, "Pb": 21.73}, "method": "One cell of this glass, which learned potentials quenched from the melt and DFT then relaxed. One cell's values scatter about the glass's. Springs kept the hot anions from pairing. So fast a quench leaves more disorder than a real glass has, and the composition may really crystallise or unmix. VASP then calculated the cells in r²SCAN+rVV10 at one k-point, without spin. A cell counts as relaxed if no force is over 0.15 eV/Å. A learned potential proposes how the ions follow a strain or a field, and directions in which it slides are pinned. That can leave one cell's modulus a fifth too high. The moduli are Voigt's averages, an upper bound. Neighbours are counted within 1.32 times the cation's usual distance to its three nearest anions, and their means are over the cations. The mean bond length averages each kind of bond's median. The formation energy is from the elements' crystals and molecules, whose runs had their own cutoff and k-meshes, with no correction. The electrons' responses are plain r²SCAN's. The spectrum is of independent electrons on a finer mesh, with the empty bands raised by HSE06's shift. Tauc's line is fitted where α is 30,000 to 200,000 per cm, and no gap is given where it ends well below the cells' lowest transitions. The index is at 633 nm, from ε∞ in a finite field, with that spectrum's dispersion.", "check_against_measurements": {"summary": "Against measurements on dense films and bulk glasses of oxides and oxynitrides, this method's mean error, and its root-mean-square error in a change, were: density 1% low and 5% (45 cases); Young's modulus 18% low and 21% (29 cases); index 1% high and 3% (34 cases); dielectric constant κ 3% low and 37% (76 cases); Tauc gap 13% low and 23% (31 cases, and 1 with no value). Over amorphous materials of all sorts, they were 1% high and 2% for 50 bond lengths, and 1% high and 13% for 53 coordination numbers. No formation energy or thermal conductivity was compared.", "properties": {"density": {"bar": "met", "least_change_taken_as_resolved": "12%"}, "Young's modulus": {"bar": "missed, with an error in a change of 21% (23% among films), against a bar of 11% and 64% for predicting no change", "least_change_taken_as_resolved": "26%"}, "refractive index": {"bar": "missed, with an error in a change of 4.1% among films, against a bar of 3.5% and 19% for predicting no change", "least_change_taken_as_resolved": "7%"}, "dielectric constant κ": {"bar": "missed, with an error in a change of 37% (45% among films), against a bar of 15% and 90% for predicting no change", "least_change_taken_as_resolved": "57%"}, "Tauc gap": {"bar": "missed, with an error in a change of 23%, against a bar of 9% and 39% for predicting no change", "least_change_taken_as_resolved": "26%"}, "mean bond length": {"bar": "missed, with an error in a change of 2.7% among films, against a bar of 2% and 22% for predicting no change", "least_change_taken_as_resolved": "4%"}, "mean coordination number": {"bar": "missed, with an error in a change of 13% (15% among films), against a bar of 10% and 69% for predicting no change", "least_change_taken_as_resolved": "17%"}}}, "atoms_in_the_cell": {"Bi": 12, "Ga": 10, "O": 54, "Pb": 21}, "density_g_per_cm3": 7.577, "youngs_modulus_gpa": 26.011, "mean_coordination": 4.209, "mean_bond_length_angstrom": 2.188, "formation_energy_ev_per_atom": -1.389, "bulk_modulus_gpa": 23.11, "shear_modulus_gpa": 9.909, "hse06_gap_between_levels_at_gamma_ev": 3.119, "failures": ["It gave no response to a field. Its Born charges missed their sum rule by over 0.1 e an atom, as a stalled run's can, and it is left out."], "structure_from_the_learned_potential": {"cubic_cell_side_angstrom": 12.504, "positions_angstrom": {"Bi": [[10.723, 8.418, 12.331], [8.822, 11.527, 4.977], [10.177, 12.219, 10.962], [1.421, 1.76, 5.065], [1.541, 10.211, 12.42], [6.282, 6.832, 4.981], [4.858, 0.466, 9.99], [11.615, 5.8, 6.179], [4.093, 4.238, 1.424], [0.009, 10.42, 5.763], [2.588, 5.483, 4.167], [3.991, 7.54, 11.493]], "Ga": [[8.655, 7.403, 6.915], [9.926, 4.899, 0.234], [8.726, 11.054, 1.34], [5.794, 7.708, 8.406], [8.178, 1.062, 7.901], [10.903, 0.653, 3.696], [9.991, 2.496, 5.6], [3.332, 2.493, 7.397], [11.363, 10.617, 2.259], [12.004, 0.676, 1.154]], "O": [[5.889, 9.466, 7.699], [1.993, 5.318, 2.165], [8.177, 7.846, 5.189], [3.078, 10.977, 1.117], [10.718, 1.576, 11.78], [9.164, 8.839, 7.974], [8.336, 11.924, 7.068], [7.248, 3.818, 9.157], [6.978, 10.622, 1.51], [0.979, 1.43, 0.365], [11.694, 1.864, 4.974], [4.446, 6.156, 0.577], [7.004, 6.708, 7.443], [10.818, 1.781, 2.109], [9.363, 4.476, 1.964], [3.215, 12.294, 11.047], [9.108, 2.466, 7.174], [11.37, 11.635, 0.327], [4.118, 7.327, 7.71], [11.682, 4.339, 0.054], [1.408, 3.943, 4.802], [0.337, 9.693, 1.523], [3.904, 1.956, 5.721], [8.78, 3.815, 11.769], [6.25, 7.68, 10.181], [12.111, 7.91, 6.603], [7.025, 6.398, 3.007], [4.694, 2.235, 10.984], [4.215, 3.94, 8.039], [8.577, 12.05, 12.28], [5.093, 8.511, 4.685], [8.712, 9.008, 11.273], [6.238, 4.135, 1.296], [10.86, 11.714, 5.288], [8.807, 1.101, 9.641], [1.491, 2.275, 7.179], [10.116, 4.175, 4.938], [9.579, 6.638, 12.257], [11.446, 6.444, 4.178], [9.693, 11.682, 2.775], [1.314, 12.154, 6.21], [11.832, 7.1, 1.377], [4.379, 4.627, 3.467], [12.082, 10.56, 7.823], [3.635, 0.767, 8.225], [2.103, 8.165, 12.431], [5.45, 8.577, 0.571], [11.292, 9.327, 3.682], [9.155, 1.112, 4.554], [9.892, 6.142, 7.281], [12.318, 12.225, 2.826], [9.846, 9.523, 1.371], [6.375, 1.475, 7.575], [3.587, 5.68, 10.412]], "Pb": [[2.773, 5.647, 8.427], [11.452, 4.136, 3.078], [4.94, 9.88, 2.305], [7.456, 4.145, 3.172], [6.755, 6.507, 0.799], [11.452, 8.594, 8.532], [0.06, 2.767, 11.29], [6.499, 3.787, 7.138], [8.45, 7.065, 10.149], [8.842, 2.071, 0.763], [9.388, 3.387, 9.59], [5.712, 4.174, 10.776], [3.187, 0.708, 0.542], [1.134, 0.207, 8.288], [6.683, 10.014, 11.777], [9.671, 7.601, 3.274], [4.008, 9.246, 6.464], [0.516, 8.021, 3.096], [7.744, 10.404, 8.632], [5.029, 0.234, 6.331], [0.928, 5.963, 0.282]]}}, "structure_relaxed_by_dft": {"cubic_cell_side_angstrom": 12.266, "positions_angstrom": {"Bi": [[10.684, 8.186, 12.158], [8.576, 11.251, 4.849], [9.928, 11.881, 10.591], [1.429, 1.549, 4.843], [1.4, 10.102, 11.889], [6.047, 6.784, 4.881], [4.812, 0.562, 9.743], [11.409, 5.6, 6.197], [4.093, 4.146, 1.796], [12.231, 10.102, 5.688], [2.462, 5.502, 4.395], [3.937, 7.403, 11.377]], "Ga": [[8.403, 7.263, 6.871], [9.844, 4.682, 0.277], [8.609, 10.734, 1.239], [5.459, 7.605, 8.23], [8.007, 1.059, 7.73], [10.624, 0.648, 3.471], [9.839, 2.446, 5.473], [3.238, 2.454, 7.097], [11.208, 10.405, 2.189], [11.666, 0.689, 0.867]], "O": [[5.609, 9.316, 7.413], [2.026, 5.384, 2.331], [7.955, 7.867, 5.195], [2.954, 10.621, 0.931], [10.863, 1.367, 11.31], [8.866, 8.628, 8.058], [8.158, 11.653, 6.958], [7.103, 3.714, 9.046], [6.835, 10.536, 1.577], [1.053, 1.357, 0.305], [11.462, 1.821, 4.732], [4.383, 5.915, 0.664], [6.751, 6.546, 7.453], [10.428, 1.727, 1.862], [9.356, 4.687, 2.066], [3.157, 12.022, 10.731], [9.059, 2.422, 7.096], [11.051, 11.264, 0.253], [3.818, 7.211, 7.45], [11.608, 4.176, 12.213], [1.412, 3.772, 4.688], [0.285, 9.406, 1.285], [3.775, 1.861, 5.411], [8.658, 3.498, 11.728], [5.853, 7.848, 10.011], [11.711, 7.8, 6.538], [7.039, 6.372, 3.037], [4.437, 2.317, 10.76], [4.084, 3.957, 7.641], [8.415, 11.953, 12.07], [4.778, 8.407, 4.435], [8.403, 8.993, 11.166], [6.229, 4.016, 1.541], [10.617, 11.441, 5.207], [8.575, 1.077, 9.498], [1.399, 2.192, 6.957], [10.047, 4.183, 4.896], [9.551, 6.391, 11.877], [11.664, 6.231, 4.16], [9.527, 11.409, 2.712], [1.371, 11.857, 6.065], [11.715, 6.849, 1.366], [4.413, 4.914, 3.758], [11.825, 10.393, 7.786], [3.592, 0.752, 7.963], [1.735, 8.017, 11.558], [5.371, 8.399, 0.721], [11.249, 9.138, 3.624], [8.903, 1.118, 4.421], [9.592, 5.942, 7.197], [12.109, 12.054, 2.62], [9.628, 9.149, 1.457], [6.235, 1.498, 7.328], [3.878, 5.608, 10.092]], "Pb": [[2.634, 5.506, 8.35], [11.507, 4.074, 3.049], [4.797, 9.806, 2.365], [7.604, 4.137, 3.339], [6.708, 6.387, 0.87], [11.191, 8.448, 8.527], [0.342, 2.665, 10.889], [6.408, 3.884, 7.011], [8.125, 7.049, 10.06], [8.307, 1.85, 0.923], [9.253, 3.327, 9.487], [5.684, 4.145, 10.755], [3.195, 0.615, 0.521], [1.126, 0.176, 8.148], [6.381, 9.964, 11.628], [9.651, 7.347, 3.345], [3.69, 9.154, 6.242], [0.757, 7.915, 2.948], [7.387, 10.232, 8.512], [4.98, 0.191, 6.073], [1.057, 5.732, 0.266]]}}, "run_times": ["melt and quench on the learned potential PET-MAD-S 1.6 (with VASP's single points, to correct its pressure), 6 runs (97 to 99 atoms): 6,489 to 8,166 s each on 4 vCPUs (AMD EPYC).", "r²SCAN+rVV10 relaxation in VASP, 6 runs (97 to 99 atoms): 2,520 to 9,710 s each on 16 vCPUs (AMD EPYC, Intel Xeon).", "r²SCAN response to a field in VASP, 3 runs (97 to 99 atoms): 2,571 to 4,457 s each on 16 vCPUs (AMD EPYC, Intel Xeon).", "r²SCAN response to a field in VASP (again, by damped steps, as the Born charges had missed their sum rule), with no result, 2 runs: 5,114 to 7,546 s each on 16 vCPUs (AMD EPYC).", "r²SCAN+rVV10 elastic constants in VASP, 6 runs (97 to 99 atoms): 2,502 to 3,547 s each on 16 vCPUs (AMD EPYC, Intel Xeon).", "HSE06 levels in VASP, 4 runs (97 to 99 atoms): 284 to 557 s each on 16 vCPUs (AMD EPYC).", "r²SCAN optical spectrum in VASP, 4 runs (97 to 99 atoms): 820 to 1,551 s each on 16 vCPUs (AMD EPYC, Intel Xeon).", "r²SCAN response to a field in VASP (again, by damped steps, as the Born charges had missed their sum rule) (97 atoms): 2,926 s on 16 vCPUs (Intel Xeon).", "r²SCAN+rVV10 force constants in VASP, 2 runs (97 to 99 atoms): 1,605 to 1,966 s each on 16 vCPUs (AMD EPYC).", "r²SCAN response to a field in VASP, with no result: 20,868 s on 16 vCPUs (AMD EPYC)."]}